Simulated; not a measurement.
{"formula": "NaBaP3O9", "space_group": "P2_12_12_1", "property": "an insulator's optical gap, which is its quasiparticle gap less the exciton's binding", "method": {"name": "G₀W₀ with the Bethe–Salpeter equation, starting from the crystal as relaxed in r²SCAN", "program": "dft", "as_run": ["Optical gap by G₀W₀ and the Bethe–Salpeter equation, in the DFT code, from r²SCAN's states on its structure from r²SCAN. Spin–orbit coupling, phonons and the ions' screening are left out."], "by_quantity": ["optical gap: G₀W₀ and the Bethe–Salpeter equation, for the lowest exciton, which may be dark or indirect"], "in_general": "The lowest singlet exciton's binding energy is taken off G₀W₀'s gap from r²SCAN, which copper can make 1 eV too low. Spin–orbit coupling, phonons and the ions' screening are left out. The result missed 45 measured optical gaps above 3 eV by 0.4 eV on average, against HSE06's 0.8. It was 0.3 eV too high in d⁰ and f⁰ oxides under 5 eV, probably partly because our basis is incomplete, and averaged 0.3 too low above 5 eV. The DFT code calculates the quasiparticle levels and solves the equation. Our own scripts extrapolate both in k-points and basis, subtract the binding from the gap, and use the Wannier–Mott formula for an exciton that is too wide.", "caveats": ["No parameter was fitted to measurement, but r²SCAN is G₀W₀'s usual start here because it came nearest to measured gaps in tests, which may have included this crystal."]}, "notes": ["Optical gap by G₀W₀ and the Bethe–Salpeter equation, in the DFT code, from r²SCAN's states on its structure from r²SCAN. Spin–orbit coupling, phonons and the ions' screening are left out."], "caution": "Some of these results are doubtful; see the notes after them.", "structure": {"cell": {"a": 5.773, "b": 11.09, "c": 12.32}, "sites": [["Na", "4a", 0.102, 0.0245, 0.3647], ["Ba", "4a", 0.0965, 0.3925, 0.4176], ["P", "4a", 0.09, 0.2996, 0.6854], ["P", "4a", 0.1022, 0.6512, 0.6438], ["P", "4a", 0.115, 0.9121, 0.6292], ["O", "4a", 0.0106, 0.0611, 0.9275], ["O", "4a", 0.0218, 0.999, 0.5481], ["O", "4a", 0.0846, 0.1805, 0.7593], ["O", "4a", 0.0816, 0.4028, 0.7766], ["O", "4a", 0.1062, 0.7785, 0.58], ["O", "4a", 0.1224, 0.8038, 0.8846], ["O", "4a", 0.1576, 0.062, 0.1807], ["O", "4a", 0.169, 0.3741, 0.1943], ["O", "4a", 0.1845, 0.6931, 0.1271]], "relaxed_in": "r²SCAN", "starting_structure": "a measured one from the Crystallography Open Database"}, "values": {"optical_gap_by_G₀W₀_and_the_Bethe–Salpeter_equation_in_eV": 8.03, "energy_of_the_lowest_direct_exciton_by_G₀W₀_and_the_Bethe–Salpeter_equation_in_eV": 8.03, "excess_of_the_least_direct_gap_over_the_band_gap_by_G₀W₀_before_the_exciton_in_eV": 0, "binding_energy_of_the_exciton_that_the_optical_gap_counts_in_eV": 1.23, "band_gap_by_G₀W₀_before_the_exciton_in_eV": 9.26, "is_found_to_have_a_dark_or_weak_lowest_exciton_with_no_bright_line_within_0.4_eV_(counted_as_no_if_its_brightness_isn't_calculated)": true}, "notes_on_the_results": {"notes": ["Band gap by G₀W₀: 9.26 eV, direct, at Γ. Other k-points, in another valley or along a flat band, lie so near an edge in energy that whether the gap is direct is too close to tell. Taken at face value, the valence band is about as high at the zone-boundary point k = (0.5, 0, 0.5) as at Γ. Here k is in the reciprocal axes of the conventional cell.", "On r²SCAN's bands, all moved by one shift, the equation binds the lowest singlet exciton by 1.32 eV below the least direct gap, with an electronic permittivity of 2.29 in the random-phase approximation, after numerical corrections to the 1.18 and 1.15 eV that meshes of 8 and 20 k-points give. On G₀W₀'s own levels, by a run on a coarse mesh, that becomes 1.23 eV.", "The lowest singlet is weak, with an oscillator strength of about 0.03 per nm³, under the 0.1 that counts as bright. It sets the optical gap all the same, since it can still absorb a little, by itself or with a phonon. Where the first bright line lies isn't settled.", "Optical gap: 8.03 eV, with a numerical error of about 0.13 eV."], "on_the_method": {"uncertainty_of_the_calculation": {"optical gap": "0.13 eV"}}}, "run_times": {"this_calculation": ["G₀W₀@r²SCAN quasiparticle energies with their ground state, 3 runs (56 atoms): from 24 s (2 k-points, 1,967 bands, 100 eV screening cutoff) to 2.3 min (4 k-points, 1,967 bands, 100 eV screening cutoff) on 16 vCPUs (AMD EPYC), summing to 3.5 min.", "G₀W₀@r²SCAN quasiparticle energies with their ground state, 3 runs (56 atoms): from 3.3 min (2 k-points, 3,972 bands, 165 eV screening cutoff) to 18 min (2 k-points, 7,684 bands, 260 eV screening cutoff) on 60 vCPUs (Intel Xeon), summing to 26 min.", "r²SCAN single point with band energies, 3 runs (56 atoms): from 17 s (12 k-points, bands at 3 k-points) to 67 s (60 k-points, bands at 53 k-points) on 16 vCPUs (AMD EPYC), summing to 1.9 min.", "r²SCAN DFPT permittivity and Born charges with their ground state (56 atoms, 16 k-points): 7.3 min on 16 vCPUs (AMD EPYC).", "BSE@r²SCAN singlet and triplet excitons with their ground state and RPA screening, 3 runs (56 atoms, 66 valence and 12 conduction bands, 633 empty bands in the screening, 50 eV screening cutoff): from 3.9 min (8 k-points) to 10 min (20 k-points) on 16 vCPUs (AMD EPYC), summing to 19 min.", "BSE@r²SCAN singlet and triplet excitons with their ground state and RPA screening (56 atoms, 8 k-points, 96 valence and 41 conduction bands, 2,067 empty bands in the screening, 110 eV screening cutoff): 19 min on 32 vCPUs (AMD EPYC).", "BSE@G₀W₀@r²SCAN singlet exciton with its quasiparticle energies and ground state (56 atoms, 8 k-points, 66 valence and 12 conduction bands, 1,791 empty bands in the screening, 100 eV screening cutoff): 61 min on 16 vCPUs (AMD EPYC).", "Together these used 60 vCPU-hours."]}}